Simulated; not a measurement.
{"material": "ZrO2 with Gd on 6.25% of the cation sites, Ge on 3.12% of the cation sites and compensating vacancies on 1.56% of the O sites, stress-free", "series": ["Fluorite oxides with 2 Gd on cation sites, 1 Ge on cation sites and 1 anion vacancy, in a cell of 32 formula units, stress-free: the host changes", "ZrO2 with 2 X on cation sites, 1 Ge on cation sites and 1 anion vacancy, in a cell of 32 formula units, stress-free: the element X changes", "ZrO2 with 2 Gd on cation sites, 1 X on cation sites and 1 anion vacancy, in a cell of 32 formula units, stress-free: the element X changes", "ZrO2 with 2n Gd on cation sites, n Ge on cation sites and n anion vacancies, in a cell of 32 formula units, stress-free: the number n changes"], "method": "Plane-wave PAW DFT in our DFT code, with static nuclei, in a neutral periodic cell of 32 formula units, Zr29Gd2GeO63. Structures were searched with the learned potential PET-MAD, which also proposed the steps, and relaxed on r²SCAN+rVV10's forces at the k-point (¼, ¼, ¼). Values in r²SCAN, PBEsol and LDA are each relaxed again in that functional, on its own lattice, and HSE06's are single points on the r²SCAN+rVV10 structures. Energies, gaps and charges are taken on four k-points that include Γ, after a search for lower electronic states, which also tries spin in the main method, and in the others if the gap is narrow. A gap is between the last filled and the first empty level there, a defect's included. The smooth cutoff is centred at 570 eV, or 510 eV in HSE06. The cell's edges are free and its angles held. The polar phase's long axis is a, its polar and spacer layers alternate along b, and its polar axis is c. Space groups are those of the pure oxides. The starting state was tested for a plateau by relaxing its atoms further, towards 0.001 eV/Å, and then its cell if they moved, and any fall of over 0.5 meV per formula unit was kept. The reversed states and any minimum on a route weren't tested so. The cations are in one fixed quasi-random arrangement. The 4f shell of Gd is held in the core. Coordinations are Hoppe's effective ones, with their weighted bond lengths. The dopants' and vacancies' sites aren't searched again in the reversed state, so it can differ in energy. Uniform reversal is a climbing elastic band on which the rows of anions along c are held in step, as is the ions' net shift along a and b. The atoms are otherwise free. A barrier is its top over the starting state. That top wasn't tested for a second unstable direction, so a lower way may lie beside it. The polarisation is half the charge that a reversal moves along c, by Berry phases. Those phases, and the images' and the reversed state's energies, are at (¼, ¼, ¼). The steepest slope is the field along c at which the band's own path would run downhill throughout. Nothing is relaxed in a field, so it only estimates the intrinsic coercive field. Real films switch by nuclei and moving walls, at lower fields. The free path holds no atoms, and its barrier depends on the cell's size. It was searched with PET-MAD, on which its way between the saddles rests. The other methods have only the saddle that is highest in the main one.", "known_errors": ["The checks against measurements give mean differences, for r²SCAN+rVV10 unless another method is named. Our marks were set beforehand. A value's is in brackets, and changes between compositions or stresses have to be within 50% of their size, with 80% going the right way.", "The polarisation by the tetragonal route, against spontaneous ones inferred from Y-doped HfO2 films: 12% off on 3 values (mark 20%). This met our marks.", "That polarisation, against √3 times the remanent one of (111) HfO2 films with Ce, Y or Zr: 2.1 times as large on 5 values (mark 20%); the changes are 46% off; 2 of 2 go the right way. This missed our marks. A remanent value counts only the part of a film that is polar and switches.", "The steepest slope of a uniform reversal's energy against its polarisation, on the route where it's least, against the coercive fields along c of (111) HfO2 films with Ce, Y or Zr: 7.7 times as large on 5 values (mark 50%). This missed our marks. Films switch by nuclei and moving walls.", "Barriers have no measured values. Other dopants weren't checked, nor the effects of vacancies or strain.", "VASP's r²SCAN+rVV10 differs by 4% on 22 barriers (of 74 meV per formula unit on average).", "In undoped crystals, on 24 barriers (of 106 meV per formula unit on average), the differences from the RPA are 5% for r²SCAN+rVV10, 7% for r²SCAN, 5% for PBEsol, 9% for LDA and 12% for HSE06.", "The free path is searched twice, the second time harder, and the lower sound one is kept. ", "Our DFT code warns that the Berry phases' mesh is coarse, but 2×2×4 k-points changed 15 polarisations by 0.3% at most.", "Another quasi-random arrangement of the dopants changed 48 uniform barriers by 11% on average, and 37 meV per formula unit at most."], "doubts": ["Some of these results are doubtful; see the notes after them."], "starting_state": {"r²SCAN+rVV10": {"a_b_c_A": [5.273, 5.086, 5.113], "volume_per_cation_site_A3": 34.28, "by_element": {"Gd": {"coordination": 6.8, "bond_A": 2.299, "bader_charge_e": 2.21}, "Zr": {"coordination": 6.5, "bond_A": 2.141, "bader_charge_e": 2.69}, "Ge": {"coordination": 4.0, "bond_A": 1.805, "bader_charge_e": 2.48}, "O": {"coordination": 3.2, "bond_A": 2.126, "bader_charge_e": -1.35}}, "mean_anion_shifts_from_fluorite_A": {"tetragonal_along_a": 0.332, "polar_along_c": 0.243, "antipolar_along_c": 0.228}}, "gap_eV": {"r²SCAN+rVV10": 4.1, "HSE06": 5.21}}, "uniform_reversal": {"by the tetragonal structure": {"motion": "The threefold oxygens go back through their fluorite sites, and the same layers end polar.", "barrier_meV_per_formula_unit": {"r²SCAN+rVV10": 29.5, "r²SCAN": 29.5, "PBEsol": 28.7, "LDA": 26.0, "HSE06": 29.5}, "polarisation_uC_per_cm2": {"r²SCAN+rVV10": 43.3, "r²SCAN": 41.8, "PBEsol": 45.0, "LDA": 45.2}, "steepest_slope_as_a_field_there_and_back_MV_per_cm": {"r²SCAN+rVV10": [9.1, 6.2], "r²SCAN": [7.7, 4.8], "PBEsol": [8.8, 6.3], "LDA": [11.9, 9.5]}, "reversed_state's_energy_meV_per_formula_unit": {"r²SCAN+rVV10": 24.6, "r²SCAN": 24.2, "PBEsol": 21.7, "LDA": 23.0}, "r²SCAN+rVV10": {"band": "It began as a straight one by the undistorted tetragonal structure, since a band by way of the relaxed tetragonal minimum was higher.", "note": "A structure on the way lies below both polar states, so they're only metastable against it.", "anions'_mean_travel_against_the_cations_A": 0.474, "effective_charge_of_an_anion_over_that_travel_e": -1.99, "images": {"charge_switched_uC_per_cm2": [0.0, 5.8, 11.6, 18.0, 25.4, 33.3, 44.7, 53.0, 61.4, 68.6, 73.9, 80.9, 86.6], "energy_meV_per_formula_unit": [0.0, 3.2, 8.6, 10.4, 4.9, -5.1, -9.7, 2.5, 18.2, 27.6, 29.5, 26.6, 24.6], "largest_force_left_eV_per_A": 0.06}}, "top": {"r²SCAN+rVV10": {"a_b_c_A": [5.257, 5.103, 5.111], "volume_per_cation_site_A3": 34.28, "by_element": {"Gd": {"coordination": 7.0, "bond_A": 2.317, "bader_charge_e": 2.22}, "Zr": {"coordination": 6.3, "bond_A": 2.136, "bader_charge_e": 2.69}, "Ge": {"coordination": 4.8, "bond_A": 1.873, "bader_charge_e": 2.5}, "O": {"coordination": 3.2, "bond_A": 2.129, "bader_charge_e": -1.35}}, "mean_anion_shifts_from_fluorite_A": {"tetragonal_along_a": 0.306, "polar_along_c": -0.155, "antipolar_along_c": -0.134}}, "gap_eV": {"r²SCAN+rVV10": 4.09, "HSE06": 5.19}}}, "with the layers changing roles": {"motion": "The spacer layers turn polar as the polar ones turn into spacers. Halfway is the Pbcn structure, or the tetragonal one where the antipolar shift vanishes.", "barrier_meV_per_formula_unit": {"r²SCAN+rVV10": 30.0, "r²SCAN": 28.1, "PBEsol": 29.8, "LDA": 31.2, "HSE06": 27.4}, "polarisation_uC_per_cm2": {"r²SCAN+rVV10": 44.8, "r²SCAN": 43.1, "PBEsol": 45.9, "LDA": 47.4}, "steepest_slope_as_a_field_there_and_back_MV_per_cm": {"r²SCAN+rVV10": [9.2, 5.9], "r²SCAN": [7.3, 4.7], "PBEsol": [8.8, 6.1], "LDA": [12.3, 9.0]}, "reversed_state's_energy_meV_per_formula_unit": {"r²SCAN+rVV10": 23.2, "r²SCAN": 22.6, "PBEsol": 21.5, "LDA": 24.4}, "antipolar_shift_near_halfway_A": {"r²SCAN+rVV10": 0.03, "r²SCAN": 0.03, "PBEsol": 0.03, "LDA": 0.02}, "r²SCAN+rVV10": {"note": "A structure on the way lies below both polar states, so they're only metastable against it.", "anions'_mean_travel_against_the_cations_A": 0.492, "effective_charge_of_an_anion_over_that_travel_e": -1.97, "images": {"charge_switched_uC_per_cm2": [0.0, 7.2, 16.1, 24.1, 29.4, 34.3, 37.3, 40.6, 41.1, 47.9, 57.0, 74.7, 89.5], "energy_meV_per_formula_unit": [0.0, 4.4, 10.2, 6.7, 0.4, -5.6, -8.4, -11.3, -9.8, -6.9, 8.3, 29.8, 23.2], "largest_force_left_eV_per_A": 0.07}}, "top": {"r²SCAN+rVV10": {"a_b_c_A": [5.268, 5.111, 5.112], "volume_per_cation_site_A3": 34.41, "by_element": {"Gd": {"coordination": 6.9, "bond_A": 2.309, "bader_charge_e": 2.22}, "Zr": {"coordination": 6.3, "bond_A": 2.134, "bader_charge_e": 2.69}, "Ge": {"coordination": 4.0, "bond_A": 1.81, "bader_charge_e": 2.46}, "O": {"coordination": 3.1, "bond_A": 2.121, "bader_charge_e": -1.35}}, "mean_anion_shifts_from_fluorite_A": {"tetragonal_along_a": 0.314, "polar_along_c": -0.162, "antipolar_along_c": 0.153}}, "gap_eV": {"r²SCAN+rVV10": 4.13, "HSE06": 5.24}}}, "across the cation planes": {"motion": "The threefold oxygens go on through a plane of cations, by the Pbcm structure. That moves charge the opposite way to the other two routes.", "barrier_meV_per_formula_unit": {"r²SCAN+rVV10": 123.2, "r²SCAN": 135.6, "PBEsol": 124.3, "LDA": 120.9, "HSE06": 155.4}, "polarisation_uC_per_cm2": {"r²SCAN+rVV10": 70.3, "r²SCAN": 71.3, "PBEsol": 69.7, "LDA": 70.4}, "steepest_slope_as_a_field_there_and_back_MV_per_cm": {"r²SCAN+rVV10": [17.7, 15.4], "r²SCAN": [18.9, 16.2], "PBEsol": [17.8, 15.8], "LDA": [18.0, 16.1]}, "reversed_state's_energy_meV_per_formula_unit": {"r²SCAN+rVV10": 9.1, "r²SCAN": 9.5, "PBEsol": 7.4, "LDA": 7.5}, "r²SCAN+rVV10": {"anions'_mean_travel_against_the_cations_A": 0.762, "effective_charge_of_an_anion_over_that_travel_e": -2.0, "images": {"charge_switched_uC_per_cm2": [0.0, 7.5, 17.4, 32.7, 51.8, 75.6, 93.4, 109.3, 122.6, 132.5, 140.6], "energy_meV_per_formula_unit": [0.0, 7.9, 40.8, 78.5, 108.3, 123.2, 111.6, 82.1, 47.1, 17.0, 9.1], "largest_force_left_eV_per_A": 0.08}}, "top": {"r²SCAN+rVV10": {"a_b_c_A": [5.292, 5.021, 5.034], "volume_per_cation_site_A3": 33.44, "by_element": {"Gd": {"coordination": 6.8, "bond_A": 2.313, "bader_charge_e": 2.2}, "Zr": {"coordination": 6.2, "bond_A": 2.132, "bader_charge_e": 2.67}, "Ge": {"coordination": 4.8, "bond_A": 1.846, "bader_charge_e": 2.48}, "O": {"coordination": 3.0, "bond_A": 2.114, "bader_charge_e": -1.34}}, "mean_anion_shifts_from_fluorite_A": {"tetragonal_along_a": 0.373, "polar_along_c": 0.642, "antipolar_along_c": 0.64}}, "gap_eV": {"r²SCAN+rVV10": 3.89, "HSE06": 4.99}}}}, "easiest_uniform_route": {"r²SCAN+rVV10": "by the tetragonal structure or with the layers changing roles (within 2 meV)", "r²SCAN": "with the layers changing roles or by the tetragonal structure (within 2 meV)", "PBEsol": "by the tetragonal structure or with the layers changing roles (within 2 meV)", "LDA": "by the tetragonal structure", "HSE06": "with the layers changing roles"}, "lowest_free_path_found": {"search": "PET-MAD relaxed 14 paths, towards 3 reversed states. The one that was kept, by its r²SCAN+rVV10 top, began as the route by the tetragonal structure, taken as a moving front. It has 2 high summits in PET-MAD, of which r²SCAN+rVV10 refined 1.", "barrier_meV_per_formula_unit": {"r²SCAN+rVV10": 25.8, "r²SCAN": 25.4, "PBEsol": 23.9, "LDA": 23.8, "HSE06": 25.2}, "note": "Its rows of oxygen are in step at its top, as at a saddle of uniform reversal, though a single atom can lead the motion there. That top is lower than the bands above found.", "PET-MAD": {"deepest_well_on_the_way_under_both_polar_states_meV_per_formula_unit": 3}, "r²SCAN+rVV10": {"barrier_eV_per_cell": 0.83, "rows_of_oxygen_at_the_top": {"under a fifth of the way": 0, "on their way": 1, "over four fifths of the way": 7}}, "top": {"r²SCAN+rVV10": {"a_b_c_A": [5.266, 5.099, 5.11], "volume_per_cation_site_A3": 34.3, "by_element": {"Gd": {"coordination": 6.9, "bond_A": 2.314, "bader_charge_e": 2.22}, "Zr": {"coordination": 6.4, "bond_A": 2.138, "bader_charge_e": 2.69}, "Ge": {"coordination": 4.7, "bond_A": 1.867, "bader_charge_e": 2.49}, "O": {"coordination": 3.2, "bond_A": 2.13, "bader_charge_e": -1.35}}, "mean_anion_shifts_from_fluorite_A": {"tetragonal_along_a": 0.321, "polar_along_c": -0.19, "antipolar_along_c": -0.175}}, "gap_eV": {"r²SCAN+rVV10": 4.07, "HSE06": 5.17}}}, "changes": {"from": "ZrO2, stress-free", "the barrier to uniform reversal by the tetragonal structure, in meV per formula unit": {"r²SCAN+rVV10": -12.7, "r²SCAN": -11.3, "PBEsol": -12.8, "LDA": -13.0, "HSE06": -11.6, "methods_agree_on_the_sign": "yes"}, "the barrier to uniform reversal with the layers changing roles, in meV per formula unit": "Not compared, as the two cases' bands pass by different structures halfway.", "the barrier to uniform reversal across the cation planes, in meV per formula unit": {"r²SCAN+rVV10": -5.9, "r²SCAN": -6.8, "PBEsol": -10.5, "LDA": -9.8, "HSE06": -8.4, "methods_agree_on_the_sign": "yes"}, "the barrier on the lowest free path found, in meV per formula unit": {"r²SCAN+rVV10": -16.4, "r²SCAN": -15.4, "PBEsol": -17.7, "LDA": -14.5, "HSE06": -15.7, "methods_agree_on_the_sign": "yes"}, "the polarisation that reverses by the tetragonal structure, in μC/cm²": {"r²SCAN+rVV10": -10.4, "r²SCAN": -9.9, "PBEsol": -9.5, "LDA": -11.2, "methods_agree_on_the_sign": "yes"}, "the polarisation that reverses across the cation planes, in μC/cm²": {"r²SCAN+rVV10": 3.8, "r²SCAN": 3.5, "PBEsol": 3.5, "LDA": 4.3, "methods_agree_on_the_sign": "yes"}}, "r²SCAN+rVV10_structure_at_the_top_by_the_tetragonal_structure": {"cell_A": [[10.514, 0.0, 0.0], [0.0, 10.205, 0.0], [0.0, 0.0, 10.222]], "fractional_positions": {"Gd": "0.0062 0.0025 0.0220; 0.4888 0.5005 0.5210", "Zr": "0.9924 0.0060 0.5282; 0.9956 0.2440 0.2844; 0.0107 0.2467 0.7746; 0.9891 0.5126 0.0132; 0.9859 0.5100 0.5313; 0.0070 0.7453 0.2810; 0.0127 0.7477 0.7756; 0.2580 0.0096 0.2748; 0.2623 0.0026 0.7714; 0.2635 0.2465 0.0113; 0.2412 0.2487 0.5211; 0.2575 0.5065 0.7800; 0.2451 0.7391 0.0357; 0.2362 0.7406 0.5225; 0.4937 0.0012 0.0247; 0.4880 0.0032 0.5253; 0.5141 0.2436 0.2755; 0.5169 0.2387 0.7788; 0.4935 0.5058 0.0272; 0.5114 0.7473 0.2737; 0.5093 0.7411 0.7741; 0.7636 0.0044 0.2775; 0.7640 0.0046 0.7785; 0.7467 0.2405 0.0308; 0.7371 0.2454 0.5318; 0.7620 0.5057 0.2769; 0.7553 0.5033 0.7758; 0.7424 0.7465 0.0268; 0.7363 0.7480 0.5268", "Ge": "0.2673 0.4864 0.2728", "O": "0.1479 0.1547 0.1513; 0.1048 0.1231 0.3987; 0.1446 0.1137 0.6427; 0.1283 0.1326 0.8889; 0.1615 0.3715 0.3534; 0.0810 0.3546 0.6194; 0.1520 0.3818 0.9095; 0.1526 0.5815 0.1644; 0.0904 0.6353 0.4192; 0.1381 0.6098 0.6572; 0.1108 0.6300 0.9084; 0.0944 0.8345 0.1278; 0.1684 0.8664 0.3731; 0.0821 0.8540 0.6207; 0.1698 0.8642 0.8768; 0.4007 0.1410 0.1428; 0.3559 0.1308 0.3974; 0.3951 0.1394 0.6454; 0.3698 0.1265 0.8953; 0.3284 0.4041 0.1249; 0.4014 0.3795 0.3596; 0.3238 0.3891 0.6315; 0.4095 0.3765 0.8842; 0.4027 0.6479 0.1373; 0.3340 0.6184 0.3795; 0.3804 0.6452 0.6497; 0.3594 0.6272 0.8991; 0.3298 0.9050 0.1165; 0.4158 0.8898 0.3685; 0.3270 0.8999 0.6132; 0.4214 0.8899 0.8687; 0.6458 0.1102 0.1485; 0.6077 0.1164 0.4004; 0.6429 0.1067 0.6496; 0.6174 0.1104 0.9013; 0.5939 0.3569 0.1241; 0.6643 0.3600 0.3754; 0.5895 0.3473 0.6326; 0.6700 0.3545 0.8778; 0.6494 0.6083 0.1426; 0.6096 0.6215 0.3891; 0.6441 0.6172 0.6512; 0.6063 0.6095 0.8966; 0.5835 0.8519 0.1175; 0.6677 0.8603 0.3702; 0.5754 0.8504 0.6160; 0.6710 0.8512 0.8675; 0.8901 0.1346 0.1572; 0.8584 0.1391 0.4025; 0.8943 0.1391 0.6506; 0.8639 0.1421 0.8974; 0.8693 0.3806 0.1279; 0.9138 0.3964 0.3780; 0.8299 0.3976 0.6214; 0.9171 0.3990 0.8646; 0.8970 0.6323 0.1479; 0.8506 0.6370 0.3973; 0.8897 0.6427 0.6499; 0.8608 0.6320 0.9012; 0.8335 0.8866 0.1263; 0.9218 0.8998 0.3693; 0.8273 0.9034 0.6109; 0.9148 0.8923 0.8582"}}, "notes_on_the_results": {"doubts": ["The free path reaches the same state as the route by the tetragonal structure over a lower top whose rows are also in step, so that band's barrier may be only an upper bound. The rest of the free path needn't be uniform, though."]}, "run_times": ["tighter r²SCAN+rVV10 relaxations of the phases in our DFT code, 12 runs (95 atoms): 47 to 293 s each on 8 vCPUs (AMD EPYC, Intel Xeon).", "one route's r²SCAN+rVV10 relaxations and elastic bands in our DFT code, with starts and steps from PET-MAD, 4 runs (95 atoms): 667 to 2,709 s each on 8 vCPUs (AMD EPYC, Intel Xeon).", "a search for paths with PET-MAD, and its r²SCAN+rVV10 saddles in our DFT code, 2 runs (95 atoms): 951 to 1,859 s each on 16 vCPUs (AMD EPYC, Intel Xeon).", "r²SCAN+rVV10 single points in our DFT code, with a search for lower electronic states and Bader charges (95 atoms): 3,302 s on 8 vCPUs (Intel Xeon).", "the phases, bands and saddle relaxed again in r²SCAN, in our DFT code, with steps from PET-MAD (95 atoms): 1,577 s on 8 vCPUs (Intel Xeon).", "tighter r²SCAN relaxations of the phases in our DFT code (95 atoms): 420 s on 8 vCPUs (Intel Xeon).", "r²SCAN single points in our DFT code, with a search for lower electronic states (95 atoms): 1,114 s on 8 vCPUs (Intel Xeon).", "the phases, bands and saddle relaxed again in PBEsol, in our DFT code, with steps from PET-MAD (95 atoms): 1,346 s on 8 vCPUs (Intel Xeon).", "tighter PBEsol relaxations of the phases in our DFT code (95 atoms): 235 s on 8 vCPUs (Intel Xeon).", "PBEsol single points in our DFT code, with a search for lower electronic states (95 atoms): 586 s on 8 vCPUs (Intel Xeon).", "the phases, bands and saddle relaxed again in LDA, in our DFT code, with steps from PET-MAD (95 atoms): 1,719 s on 8 vCPUs (Intel Xeon).", "tighter LDA relaxations of the phases in our DFT code (95 atoms): 277 s on 8 vCPUs (Intel Xeon).", "LDA single points in our DFT code, with a search for lower electronic states (95 atoms): 561 s on 8 vCPUs (Intel Xeon).", "HSE06 single points in our DFT code, with a search for lower electronic states (95 atoms): 3,291 s on 16 vCPUs (Intel Xeon).", "r²SCAN+rVV10 single points in our DFT code, with a search for lower electronic states and Berry phases (95 atoms): 2,255 s on 8 vCPUs (Intel Xeon).", "r²SCAN single points in our DFT code, with a search for lower electronic states and Berry phases (95 atoms): 2,351 s on 8 vCPUs (Intel Xeon).", "PBEsol single points in our DFT code, with a search for lower electronic states and Berry phases (95 atoms): 1,636 s on 8 vCPUs (Intel Xeon).", "LDA single points in our DFT code, with a search for lower electronic states and Berry phases (95 atoms): 1,170 s on 8 vCPUs (Intel Xeon).", "r²SCAN+rVV10 single points in our DFT code, with a search for lower electronic states, 2 runs (95 atoms): 144 to 398 s each on 8 vCPUs (AMD EPYC, Intel Xeon).", "HSE06 single points in our DFT code, with a search for lower electronic states (95 atoms): 13 s on one H100."]}